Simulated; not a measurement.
{"formula": "Pb4FeSb6S14", "space_group": "Pbam", "property": "the electronic and static permittivities, Born charges and optical vibrations at Γ", "method": {"name": "the dielectric response, starting from the crystal as relaxed in LDA", "program": "our DFT code", "run_in": "LDA", "as_run": ["Our DFT code calculated the response to a field and the vibrations at Γ by perturbation theory in LDA, for the relaxed crystal."], "by_quantity": ["birefringence: LDA, of the electrons alone, at long wavelengths; in size", "refractive index: LDA, of the electrons alone, at long wavelengths"], "in_general": "Perturbation theory gives the electronic permittivity and, except in most magnets, the Born charges. Where it can't take the ground state's functional, another stands in. Harmonic vibrations give the ions' part. Against measurements, r²SCAN's electronic permittivity was typically 5% off (HSE06's 2%), at worst 31% high or 66% low, and the top frequency 3%. Across 120 crystals, r²SCAN's static permittivity was typically 4% off below 20, and 21% above. Our DFT code gives the electrons' response and force constants. A repeat uses VASP. Our own scripts take slopes where runs give only forces or Berry phases, impose symmetry and sum rules, find the modes, and apply Gonze and Lee's formulas."}, "notes": ["Our DFT code calculated the response to a field and the vibrations at Γ by perturbation theory in LDA, for the relaxed crystal."], "caution": "Some of these results are doubtful; see the notes after them.", "values": {"electronic_permittivity": 22.0, "static_permittivity": null, "refractive_index": 4.69, "birefringence": 0.944, "lowest_optical_vibration_at_Γ_in_cm⁻¹": 19, "highest_vibration_at_Γ_without_the_longitudinal_shift_in_cm⁻¹": 373, "highest_vibration_at_Γ_with_the_longitudinal_shift_in_cm⁻¹": 375}, "structure": {"cell": {"a": 15.298, "b": 18.737, "c": 3.814}, "sites": [["Pb", "4g", 0.0769, 0.2591, 0], ["Pb", "4g", 0.172, 0.8631, 0], ["Fe", "2a", 0, 0, 0], ["Sb", "4h", 0.1063, 0.452, 0.5], ["Sb", "4h", 0.1319, 0.6588, 0.5], ["Sb", "4h", 0.1826, 0.0725, 0.5], ["S", "4g", 0.0004, 0.6014, 0], ["S", "4g", 0.0728, 0.1007, 0], ["S", "4g", 0.2226, 0.4956, 0], ["S", "4g", 0.227, 0.706, 0], ["S", "4h", 0.0529, 0.7736, 0.5], ["S", "4h", 0.0813, 0.9672, 0.5], ["S", "4h", 0.1892, 0.3396, 0.5]], "relaxed_in": "LDA", "starting_structure": "a measured one from the Crystallography Open Database"}, "notes_on_the_results": {"notes": ["Electronic permittivity ε∞, with the ions held: 24.57 along a, 16.44 along b and 24.98 along c, with a mean of 22.00. Well below the gap and above the vibrations, the mean gives a refractive index of 4.690, and the birefringence is 0.944. In LDA, whose gaps are usually too narrow, the least direct gap is only 0.31 eV, and spin–orbit coupling is left out, so the index and the figures that follow from it may be far off.", "Born charges in e, as means over directions, with their range over an element's sites: Pb +4.16 to +4.62, Fe −2.53, Sb +4.35 to +5.67, S −4.77 to −1.29.", "The static permittivity is too unsure to count as a result. It rests on a soft polar vibration, at about 34 cm⁻¹, which may need a finer k-mesh than this calculation has. As calculated, the static permittivity would be 69.6 along a, 44.6 along b and 193 along c, with a mean of 102. The polar vibrations' mean frequency, weighted by what each adds and taken over inverse squares, is only roughly 54 cm⁻¹.", "Optical vibrations at Γ, without the longitudinal shift, run from 19 to 373 cm⁻¹, and number 147. The lowest one's kinetic energy is 64% Sb and 28% Pb, and the highest one's 61% Fe and 39% S. With the field that a long polar wave brings, the highest frequency in any direction is 375 cm⁻¹."], "on_the_method": {"caveats": ["In LDA, whose gaps are usually too narrow, the least direct gap is only 0.31 eV, and spin–orbit coupling is left out, so the index and the figures that follow from it may be far off.", "The static permittivity is too unsure to count as a result. It rests on a soft polar vibration, at about 34 cm⁻¹, which may need a finer k-mesh than this calculation has."]}}, "run_times": {"this_calculation": ["Our DFT code, LDA DFPT Γ-point phonons, permittivity and Born charges with their ground state (50 atoms, 40 k-points, 160-point k-mesh for the field's response in a reduced basis): 2.9 h on 32 vCPUs (AMD EPYC).", "Our DFT code, LDA DFPT permittivity and Born charges with their ground state (50 atoms, 156 k-points): 2.4 h on 32 vCPUs (AMD EPYC).", "Together these used 169 vCPU-hours."]}}